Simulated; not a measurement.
{"formula": "LiPbClF2", "space_group": "Cmcm", "property": "band gap", "method": {"name": "HSE06, without phonons or spin–orbit coupling, but for the values that name the coupling", "program": "dft", "known_error": "In our tests on ten halides of Tl or Pb, HSE06 without spin–orbit coupling missed the measured gap by 0.3 eV on average, either way."}, "notes": ["HSE06's band edges were sought on its k-mesh, at points where the ground state's bands lie at or near their edges, and where its own levels pointed to a narrower gap. So a place that symmetry doesn't fix is usually taken from those bands, and is only rough.", "The change that spin–orbit coupling makes to the gap is from HSE06 made self-consistent with it.", "In our tests on five halides of Tl or Pb, HSE06's gap with the coupling was 0.4 to 1.0 eV narrower than the measured one.", "Coordinates of k are in the reciprocal axes of the conventional cell."], "structure": {"cell": {"a": 5.54, "b": 11.818, "c": 5.396}, "sites": [["Li", "4c", 0, 0.0196, 0.25], ["Pb", "4c", 0, 0.3741, 0.25], ["Cl", "4c", 0, 0.7584, 0.25], ["F", "8e", 0.2416, 0, 0]], "relaxed_in": "r²SCAN", "starting_structure": "a calculated one from the Open Quantum Materials Database"}, "values": {"band_gap_eV": 5.42, "gap_type": "indirect", "valence_top_at": "near k = (0.5, 0.5, 0.35)", "conduction_bottom_at": "zone-boundary point k = (0, 1, 0)", "least_direct_gap_eV": 5.74, "least_direct_gap_at": "near k = (0.5, 0.5, 0.31)", "band_gap_with_spin_orbit_eV": 4.83, "least_direct_gap_with_spin_orbit_eV": 5.17}, "ground_state": {"method": "r²SCAN", "program": "dft", "energy_above_hull_meV_per_atom": 63, "band_gap_eV": 4.73, "band_gap_with_spin_orbit_eV": 4.14, "magnetic_order": "none"}, "run_times": {"this_property": ["HSE06 single point with band energies, 2 runs (10 atoms): 11 s (3×3×3 k-mesh, bands at 3 k-points) and 12 s (36 k-points, bands at 8 k-points) on 16 vCPUs.", "HSE06+SOC single point with band energies (10 atoms, 3×3×3 k-mesh, bands at 3 k-points): 67 s on 16 vCPUs (Intel Xeon).", "Together these used 24 vCPU-minutes."]}}